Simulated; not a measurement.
{"formula": "Ce2PrNd3N6", "space_group": "C2/m", "property": "relaxed structure and formation energy", "method": {"name": "r²SCAN", "program": "our DFT code", "known_error": "On compounds of trivalent lanthanides with 4f in the core in our tests, it missed measured volumes by 1.5% and five formation enthalpies by 0.1 eV per atom on average. Its competing phases and elements may have used any of our builds. Put on one zero, their energies agreed within 0.13 meV per atom in nine of ten, but about one magnetic run in fifty ended in another state."}, "notes": ["A learned potential took the relaxation's first steps, and DFT finished it. No distortion of lower symmetry was looked for, except any that an order of spins or orbitals brings, so the crystal may be unstable against one.", "The hull is built from a list of measured and predicted phases of these elements, in the same method. Most of those were relaxed by a learned potential and then loosely by DFT, which in a few left the potential's cell as it was.", "The states at the Fermi level are averaged over about 0.1 eV.", "A label such as Nd1 counts that element's sites, in the structure's order.", "Our list of phases has no other structure of this formula, so none was compared.", "Pr and Nd are calculated as trivalent, with their 4f electrons held in the core, so those moments and levels are left out. Their PAW files are pslibrary's, regenerated with an added f projector that was set by agreement with VASP.", "Holding 4f in the core leaves false steps in formation energy from one lanthanide to the next. The energy above the hull mostly cancels these steps. r²SCAN leaves the 4f electron of trivalent Ce at the Fermi level, which can make an insulator a metal. A partly filled 4f shell has several states in r²SCAN, and a calculation can end in one that is up to 0.1 eV per atom above the lowest. A frozen 4f shell overstates the lanthanides' contraction.", "r²SCAN can give a metal moments that are too large, or that the real one lacks, and can choose the wrong order.", "The moment on Ce is the spin alone, without the orbital moment, which opposes the spin and is usually larger."], "caution": "Some of these results are doubtful; see the notes after them.", "values": {"formation_energy_eV_per_atom": -1.632, "energy_above_hull_meV_per_atom": 1, "band_gap_eV": 0.0, "states_at_fermi_level_per_eV_per_atom": 0.43, "unenhanced_sommerfeld_coefficient_mJ_per_K2_per_mol_of_atoms": 1.0, "density_g_per_cm3": 7.69, "volume_Å3_per_atom": 16.87, "magnetic_order_without_the_4f_moments_of_Pr_and_Nd": "antiferromagnetic", "kind_of_order_is_decided_in_this_method": false, "net_moment_without_the_4f_moments_of_Pr_and_Nd_μB_per_formula_unit": 0.0, "dimensions_of_bonding": 3, "is_polar": false, "nearest_neighbours_Å": {"Ce–N": 2.51, "Nd–N": 2.53, "Pr–N": 2.59}, "neighbours": {"Ce": "6 N (4 at 2.51 and 2 at 2.52 Å), 6 Nd (2 at 3.62 and 4 at 3.63 Å), 3 Pr at 3.63 Å and 3 Ce at 3.63 Å [CeN₆ octahedron]", "Pr": "6 N (4 at 2.59 and 2 at 2.60 Å), 6 Ce at 3.63 Å and 6 Nd at 3.63 Å [PrN₆ octahedron]", "Nd1": "6 N (2 at 2.54 and 4 at 2.62 Å), 6 Nd (2 at 3.62 and 4 at 3.63 Å), 2 Pr at 3.63 Å and 4 Ce at 3.63 Å [NdN₆ octahedron]", "Nd2": "6 N (2 at 2.53 and 4 at 2.62 Å), 6 Nd (3 at 3.62, 2 at 3.63 and 1 at 3.64 Å), 4 Ce (2 at 3.62 and 2 at 3.63 Å) and 2 Pr at 3.63 Å [NdN₆ octahedron]", "N1": "2 Ce at 2.51 Å, 3 Nd (1 at 2.54 and 2 at 2.62 Å) and 1 Pr at 2.60 Å", "N2": "2 Ce at 2.51 and 2.52 Å, 3 Nd (1 at 2.53 and 2 at 2.62 Å) and 1 Pr at 2.59 Å"}, "lowest_mixture_of_other_formulas": [{"formula": "CeNd5N6", "space_group": "C2/m", "share_of_atoms": 0.5, "formation_energy_eV_per_atom": -1.63, "structure_is_from": "Alexandria"}, {"formula": "CePrN2", "space_group": "R-3m", "share_of_atoms": 0.333, "formation_energy_eV_per_atom": -1.621, "structure_is_by_analogy": true}, {"formula": "CeNdN2", "space_group": "R-3m", "share_of_atoms": 0.167, "formation_energy_eV_per_atom": -1.664, "structure_is_from": "the Materials Project"}], "energy_above_that_mixture_meV_per_atom": 1}, "structure": {"cell": {"a": 6.283, "b": 10.88, "c": 6.283, "beta": 109.49}, "sites": [["Ce", "4g", 0, 0.3333, 0], ["Pr", "2a", 0, 0, 0], ["Nd", "2d", 0, 0.5, 0.5], ["Nd", "4h", 0, 0.1672, 0.5], ["N", "4i", 0.2631, 0, 0.7574], ["N", "8j", 0.2473, 0.3281, 0.7572]], "relaxed_in": "r²SCAN", "before_relaxation": {"source": "a calculated one from the Alexandria database", "space_group": "C2/m", "cell": {"a": 6.28, "b": 10.876, "c": 6.276, "beta": 109.51}, "sites": [["Ce", "4g", 0, 0.3333, 0], ["Pr", "2a", 0, 0, 0], ["Nd", "2d", 0, 0.5, 0.5], ["Nd", "4h", 0, 0.1669, 0.5], ["N", "4i", 0.267, 0, 0.7616], ["N", "8j", 0.2472, 0.327, 0.7605]]}}, "notes_on_the_results": {"notes": ["Through its 6 N, Ce shares edges with 3 Ce, 3 Pr and 6 Nd, and corners with 6 Nd. Through its 6 N, Pr shares edges with 6 Ce and 6 Nd, and corners with 6 Nd. Through its 6 N, each Nd shares edges with 4 Ce, 2 Pr and 6 Nd, and corners with 4 Ce and 2 Pr.", "The formation energy is relative to fcc Ce, double hcp Pr, double hcp Nd and N₂ molecules.", "The magnetic order is undecided, since the lowest states are too close to rank with confidence."]}, "run_times": {"relaxation_and_ground_state": ["The learned potential PET-OMat, first guess at the structure, which DFT may not use (12 atoms): 6 s on 4 vCPUs (AMD EPYC).", "Our DFT code, r²SCAN single point, 3 runs (12 atoms): from 17 s (180 k-points, light settings) to 25 s (192 k-points, light settings) on 4 vCPUs (Intel Xeon), summing to 60 s.", "Our DFT code, r²SCAN single point, 20 runs: from 10 s (12 atoms, 192 k-points, spin-polarised, light settings) to 91 s (24 atoms, 256 k-points, spin-polarised) on 16 vCPUs (Intel Xeon), summing to 12 min.", "Our DFT code, r²SCAN relaxation, 2 runs (12 atoms): 14 s (6×6×6 k-mesh, 5 steps) and 29 s (192 k-points, spin-polarised, 6 steps) on 16 vCPUs (Intel Xeon).", "Our DFT code, r²SCAN single point with band energies (24 atoms, 256 k-points, bands at 180 k-points, spin-polarised): 2.6 min on 16 vCPUs (Intel Xeon).", "Together these used 4.1 vCPU-hours."]}}